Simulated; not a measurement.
{"formula": "Na6NiI8", "space_group": "Fm-3m", "property": "orbital make-up of the electronic states", "method": {"name": "r²SCAN+U+rVV10 (U = 2.4 eV on Ni), with Löwdin's projections of the states", "program": "our DFT code", "known_error": "In our tests on eleven compounds of Cr to Ni, VASP's U, which acts on other orbitals than our DFT code's, gave the d states 1 to 9 points more of the valence edge, in one made the lowest empty state another band's, and moved the d states' centre up by up to 0.4 eV and the anion's p down by up to 0.6 in the five where those were compared, while another choice of orbitals often changes a share by 10 to 60% of itself."}, "notes": ["Our DFT code projects the states on free atoms' orbitals, made orthogonal by Löwdin's method, and our own script averages over energy, so counts and shares are approximate.", "A shell's centre is the mean energy of the middle 80% of its filled states, over all its element's atoms, and its marks are the means around their 10% and 90% points. Its count includes its share of the bonds, so a formally empty shell has one too.", "Energies are from the valence-band top, and states are counted down to −12 eV, or −17 for I 5p. A shell may have gaps between its marks, so its centre is a mean and needn't be a level. Weight in a distant band can pull a mark far out, and the centre too.", "The U lowers the filled states of the shell that it acts on and raises the empty ones, so these figures depend on its size.", "The shares of the highest filled and the lowest empty state are means over any states that are degenerate with them. Those within 0.3 eV can differ, since a flatter band nearby can outweigh that state.", "The rest of the states lies in shells that aren't named, such as most elements' outer s, or in no orbital, as between the atoms. Most metals' empty p shells aren't projected on, so their neighbours' counts and shares take in part of that weight.", "These states are calculated without spin–orbit coupling, which would split I 5p.", "The remaining notes are on the crystal's structure and ground state.", "In our tests on five chlorides and bromides, the gap in r²SCAN with a U was up to 1.5 eV too narrow.", "With spin–orbit coupling a gap in r²SCAN+U+rVV10 is usually too narrow, so it needn't be nearer the real one than the gap without.", "r²SCAN+U+rVV10 can choose the wrong magnetic order, or give one to a crystal that really has none."], "caution": "The crystal's structure or ground state is in some doubt; see the notes after the results.", "structure": {"cell": {"a": 12.629}, "sites": [["Na", "24d", 0, 0.25, 0.25], ["Ni", "4a", 0, 0, 0], ["I", "8c", 0.25, 0.25, 0.25], ["I", "24e", 0.225, 0, 0]], "relaxed_in": "r²SCAN+U+rVV10 (U = 2.4 eV on Ni)", "starting_structure": "a calculated one, made by putting other elements into a structure from the Materials Project or the Crystallography Open Database and relaxing it with the learned potential PET-OMat"}, "values": {"filled_shells": {"Ni 3d": {"electrons_per_atom": 8.4, "centre_eV": -3.5, "lower_mark_eV": -4.9, "upper_mark_eV": -1.7}, "I 5p": {"electrons_per_atom": 5.6, "centre_eV": -1.18, "lower_mark_eV": -2.5, "upper_mark_eV": -0.3}}, "shares_within_0.3_eV_of_the_valence_band_top_percent": {"I 5p": 97, "Ni 3d": 2, "the rest": 1}, "shares_within_0.3_eV_of_the_conduction_band_bottom_percent": {"Ni 3d": 77, "I 5p": 21, "the rest": 3}, "shares_of_the_highest_filled_state_percent": {"I 5p": 94, "Ni 3d": 5, "the rest": 1}, "shares_of_the_lowest_empty_state_percent": {"Ni 3d": 78, "I 5p": 18, "the rest": 4}}, "ground_state": {"method": "r²SCAN+U+rVV10", "program": "our DFT code", "energy_above_hull_meV_per_atom": 31, "magnetic_order": "antiferromagnetic"}, "notes_on_the_results": {"notes": ["The remaining notes are on the crystal's structure and ground state.", "The ground state's band edges weren't searched for again with spin–orbit coupling, so its gap with that may be too wide."]}, "run_times": {"this_property": ["Our DFT code, r²SCAN+U+rVV10 single point with density of states (30 atoms, 3×3×3 k-mesh, 245-point k-mesh for the density of states, spin-polarised): 3.2 min on 16 vCPUs (Intel Xeon)."]}}